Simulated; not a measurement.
{"formula": "Mn2Au6Zn", "space_group": "P4_2/mnm", "property": "magnetocrystalline anisotropy and orbital moments", "method": {"name": "r²SCAN with spin–orbit coupling, in the projected form, by second variation, summed by tetrahedra, without the spins' canting", "program": "dft", "known_error": "On 20 ferromagnetic metals in our tests, given their measured structures and orders, it had the measured easy direction for 16 and the anisotropy constant within a factor of two for 10, but another order can reverse its sign. r²SCAN has no unique form for spins that can tilt. On 60 random magnets with small cells, in the DFT code but with smearing, older PAW data and coarser k-meshes, the spin–orbit part in its multicollinear form, which we trust less, differed from the projected form's by a median of 21%, and had the other sign for 6."}, "notes": ["The anisotropy field is 2K/M, the magnetic hardness is √(K/μ₀M²), and the bound on the energy product is for a coercivity as large as that field.", "With so heavy an element, second variation can be a third off a self-consistent result.", "The anisotropy is for 0 K, and includes the dipolar energy. We haven't tested the orbital moments against measurements.", "An element's sites are numbered as they come in the structure.", "The remaining notes are on the crystal's structure and ground state.", "r²SCAN can give a metal moments that are too large, or that the real one lacks, and can choose the wrong order."], "caution": "The crystal's structure or ground state is in some doubt; see the notes after the results.", "values": {"anisotropy_constant_MJ_per_m3": 0.98, "anisotropy_energy_meV_per_magnetic_atom": 0.45, "easy_axis": "c", "direction_is_clear_of_the_k_point_error": true, "anisotropy_field_T": 3.6, "magnetic_hardness_parameter": 1.61, "bound_on_the_energy_product_kJ_per_m3": 94, "spin_magnetisation_T": 0.69, "orbital_moments_μB": {"spins along c": {"Au1": 0.021, "Au2": 0.015}, "spins along a": {"Au1": 0.017, "Au2": 0.017}}}, "structure": {"cell": {"a": 8.47, "c": 4.16}, "sites": [["Mn", "4f", 0.3119, 0.3119, 0], ["Au", "4g", 0.3605, 0.6395, 0], ["Au", "8i", 0.0182, 0.6756, 0], ["Zn", "2a", 0, 0, 0]], "relaxed_in": "r²SCAN", "starting_structure": "a calculated one from the Alexandria database"}, "ground_state": {"method": "r²SCAN", "program": "dft", "energy_above_hull_meV_per_atom": 8, "magnetic_order": "ferromagnetic", "kind_of_order_is_decided_in_this_method": false}, "notes_on_the_results": {"notes": ["Spin–orbit coupling is added to the collinear state by second variation. In r²SCAN the spin moments within atomic spheres are Mn 4.24, Au1 0.05, Au2 0.04 μB.", "The easy axis is c. Spins at right angles to it, along a, cost 0.45 meV per magnetic atom more, so K = 0.98 MJ/m³, to within about 0.04 from the k-points and how they are summed.", "In meV per magnetic atom, the energy along a less that along c is made of +0.48 from spin–orbit coupling in second variation with smearing, −0.04 from removing the smearing and +0.01 from the dipolar fields between the atoms (without a sample's shape). Half the change in each element's spin–orbit energy is Mn +0.00, Au +0.44, Zn −0.01. That splits what two elements cause together equally between them, and would add up to the first part if second order were exact.", "Orbital moments are means over a site's atoms, projected on orthogonalised (Löwdin) atomic orbitals, in second variation, and positive where parallel to the atom's spin.", "The dipolar part is summed over the spin density of the run without spin–orbit coupling. It leaves out each atom's field on itself, taking an atom to be all the points that lie nearest to it.", "In its projected form, r²SCAN sees the spin density only along the direction that is being tested, so a tilt of the spins away from that direction has no exchange field. Symmetry lets the spins cant when they lie along some of these directions. The projected form leaves out the energy of that canting, which can exceed the whole anisotropy, and reverse its sign.", "The finest k-mesh has 6,075 points. The directions' energies are summed on it by tetrahedra, which have no smearing but converge more slowly with the k-mesh. The density, the spin and orbital moments and the elements' shares have a Gaussian smearing of 0.1 eV. The PAW data and the cutoff, of 528 eV, are the defaults of the DFT code.", "The remaining notes are on the crystal's structure and ground state.", "The magnetic order is undecided, since the lowest states are too close to rank with confidence."]}, "run_times": {"this_property": ["r²SCAN single point (18 atoms, 225 k-points, spin-polarised): 2.1 min on 8 vCPUs (Intel Xeon).", "NumPy and SciPy, dipolar sum over the spin density: 28 s on 8 vCPUs (Intel Xeon).", "r²SCAN single point with force-theorem magnetic anisotropy, continued from the converged state, 2 runs (18 atoms, 225 k-points, spin-polarised): 24 min (1,800-point k-mesh for the non-self-consistent bands) and 30 min (6,075-point k-mesh for the non-self-consistent bands) on 8 vCPUs (Intel Xeon).", "Together these used 7.5 vCPU-hours."]}}